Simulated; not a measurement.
{"formula": "AgGeSiP3", "space_group": "Cm", "property": "point defect", "of": {"defect": "P on Si's site"}, "method": {"name": "HSE06 supercell at one k-point, with the atoms held where r²SCAN left them after a search in PBEsol, and corrected for its size", "program": "VASP 6.6.1, with our DFT code for the band gap and the permittivities, and pydefect 0.10.1 for the correction", "known_error": "This sort of defect wasn't checked systematically, but donors' levels deeper than 0.1 eV were 0.3 eV from measured ones on average, and anion vacancies' 0.5 eV; those tests had no host whose gap r²SCAN closes."}, "notes": ["Charges from +1 to −3 were calculated, in a supercell of 54 atoms whose images lie 11.3 Å apart. There, at one mean-value k-point, away from Γ, VASP relaxed 20 defect structures with PBEsol, and then, with r²SCAN, the best at each charge that the defect held. A relaxation stops, often at its first step in the second functional, once it is predicted to gain under 4 meV more in the first or 8 meV in the second, and that gain is counted. One that runs out of steps may have up to 50 meV left. The size correction (after Kumagai and Oba) uses a static permittivity of 12.0 to 12.7 by axis, from our DFT code's perturbation theory with r²SCAN. That functional gives this crystal next to no gap, so the permittivity is a rough one, from a coarse k-mesh that avoids the points of high symmetry, and with the response to a field in HSE06.", "A shallow level's depth isn't the hybrid's own, since the model takes its mass and permittivity from the study in r²SCAN."], "caution": "Some of these results are doubtful; see the notes after them.", "structure": {"cell": {"a": 12.743, "b": 3.753, "c": 5.608, "beta": 115.89}, "sites": [["Ag", "2a", 0, 0, 0], ["Ge", "2a", 0.3336, 0, 0.3368], ["Si", "2a", 0.6635, 0, 0.665], ["P", "2a", 0.1735, 0, 0.9139], ["P", "2a", 0.5033, 0, 0.2928], ["P", "2a", 0.8218, 0, 0.5803]], "relaxed_in": "r²SCAN", "starting_structure": "a calculated one from the Open Quantum Materials Database"}, "values": {"host_band_gap_eV": 0.31, "stable_charges": [0, -1], "transition_levels": [{"charges": "0/-1", "above_valence_band_eV": 0.04, "below_conduction_band_eV": 0.27, "kind": "shallow acceptor"}]}, "ground_state": {"method": "r²SCAN", "program": "our DFT code", "energy_above_hull_meV_per_atom": 22, "magnetic_order": "none"}, "notes_on_the_results": {"notes": ["VASP then ran HSE06 on four of the defect's structures and on the perfect cell, with the atoms held. Those are the states that were stable in r²SCAN or might become so, and the hybrid hasn't tested any other charge. The valence-band top is the perfect cell's highest level, moved by r²SCAN's step from its k-point to the true top, and the gap of 0.3 eV is HSE06's by our DFT code.", "As the Fermi level rises through the gap, the defect's charge goes from 0 to −1. (0/−1) is shallow: no deeper state of its hole was found, and a hydrogen-like model with a calculated band mass of 0.51 free-electron masses binds it by roughly 0.045 eV. No positive state was found to be stable in the gap (though the crossing (+1/−1) lies only 0.02 eV inside the valence band).", "Counting from the valence-band top, the study from r²SCAN's energies, in the same gap, has (0/−1) at 0.11 eV.", "At a charge of −1, it has 3 P at 2.13 to 2.27 Å, where Si had 4 P at 2.19 to 2.31 Å (of which 1 P is now 3.52 Å away), and lies 1.3 Å off the site, and one P atom has moved 0.8 Å off its site.", "With so narrow a gap in r²SCAN the bands are far from parabolic, so the band mass is rough, and so is a shallow level's depth. Only the nearest neighbours are listed, so longer bonds may be left out.", "In r²SCAN the crystal's bands meet or nearly do, so its step to the valence-band top is rough.", "The remaining notes are on the crystal's structure and ground state.", "The ground state's bands, in r²SCAN, touch or overlap only slightly, and that functional can close a real gap."]}, "run_times": {"this_property": ["Our DFT code, r²SCAN single point (6 atoms, 72 k-points): 7 s on 4 vCPUs (Intel Xeon Platinum 8375C).", "Our DFT code, HSE06 single point with band energies, 2 runs (6 atoms, 135 k-points): 49 s (bands at 5 k-points) and 71 s (bands at 4 k-points) on 16 vCPUs (AMD EPYC).", "Our DFT code, r²SCAN single point with band energies (6 atoms, 144 k-points, bands at 4 k-points): 8 s on 4 vCPUs (Intel Xeon 6975P-C).", "Our DFT code, r²SCAN DFPT permittivity and Born charges with their ground state (6 atoms, 72 k-points): 14 s on one H100 GPU.", "Our DFT code, HSE06 DFPT permittivity and Born charges with their ground state (6 atoms, 72 k-points): 8.4 min on 16 vCPUs (Intel Xeon 6975P-C).", "Our DFT code, r²SCAN DFPT Γ-point phonons with their ground state (6 atoms, 72 k-points): 19 min on 4 vCPUs (Intel Xeon Platinum 8259CL).", "pydefect, finite-size charge corrections, 24 runs: 2 to 3 s each on 4 vCPUs (AMD EPYC), summing to 64 s.", "Its runs, timed or not, include those on the perfect crystal, and the semilocal search for the defect's structures."]}}